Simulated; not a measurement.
{"formula": "YbB6", "space_group": "Pm-3m", "property": "sound speeds, the Debye temperature, and rough estimates of the thermal conductivity", "method": {"name": "Christoffel's equation for sound, starting from the crystal as relaxed in PBEsol", "program": "dft", "run_in": "PBEsol", "by_quantity": ["Debye temperature, longitudinal speed of sound, transverse speed of sound: PBEsol, from the elastic constants"], "in_general": "The elastic constants, from strained cells in the ground state's own method, give the speeds and the Debye temperature. Cahill's model gives the conductivity of a glass, and Slack's formula a rough one for the crystal, with no scattering calculated and the anharmonicity guessed from Poisson's ratio. In our test on 51 measured crystals, with r²SCAN's elastic constants, Slack's was typically off by a factor of 2.6, either way. The ground state's own program gives the stresses. Our own scripts fit the elastic constants to them, and apply the published formulas."}, "structure": {"cell": {"a": 4.097}, "sites": [["Yb", "1a", 0, 0, 0], ["B", "6f", 0.2002, 0.5, 0.5]], "relaxed_in": "PBEsol", "starting_structure": "a calculated one from the Materials Project"}, "values": {"longitudinal_sound_speed_of_a_polycrystal_in_km/s": 6.8, "shear_sound_speed_of_a_polycrystal_in_km/s": 3.73, "Debye_mean_of_the_sound_speeds_in_km/s": 3.72, "highest_sound_speed_in_any_direction_in_km/s": 8.9, "lowest_sound_speed_in_any_direction_in_km/s": 2.41, "acoustic_impedance_of_a_polycrystal_in_MRayl": 39.1, "Debye_temperature_from_the_elastic_constants_in_K": 517, "least_lattice_thermal_conductivity_at_300_K_by_Cahill's_model_in_W/(m_K)": 1.37, "lattice_thermal_conductivity_at_300_K_by_Slack's_formula_in_W/(m_K)": null}, "notes_on_the_results": {"notes": ["Sound, from the elastic constants by the DFT code's PBEsol: in a polycrystal 6.80 km/s lengthwise and 3.73 in shear, from a bulk modulus of 159 GPa, a shear modulus of 79.7 GPa and a density of 5.74 g/cm³. Its acoustic impedance is 39.1 MRayl.", "The three waves' speeds in km/s are 8.90, 2.41 and 2.41 along a. Over all directions they range from 2.41 to 8.90.", "Debye temperature: 517 K, from a mean speed of 3.72 km/s, which is over the single crystal's directions and weights the slowest waves most.", "Cahill's model gives 1.37 W/(m K) at 300 K for the conductivity that its lattice would have as a glass, which is roughly the least that it could have.", "In PBEsol it is a metal, whose electrons carry and scatter heat, so Slack's estimate is left out."]}, "run_times": {"this_calculation": ["PBEsol relaxation in a fixed cell for the elastic constants, 2 runs (7 atoms, 17×17×17 k-mesh, 5 steps): 23 to 36 s each on 16 vCPUs."]}}